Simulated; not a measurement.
{"step": "Mo((CH3)3CN)2Cl2* → Mo((CH3)3CN)Cl2* + (CH3)3CN*", "covered_by": "C2H5*, 6 in the cell, or 3.4 a nm²", "face": "Mo(110)", "about": "Part of a network of reactions for the thermal atomic layer deposition of Mo on itself. The slab was cut from the crystal at rev-vdW-DF2's lattice (a = 3.149 Å), and is 6.7 Å thick, with its lowest 50% of atoms held. In rev-vdW-DF2's tests of this slab with Cl, CO and an adatom, a finer k-mesh than the energies' moved an energy of adsorption by up to 0.03 eV (1.5%), a wider cell (where the site was the same) by 0.02 eV (0.8%), and more held layers by 0.02 eV (0.9%), where the percentages are of those energies' mean size. ", "method": "Plane-wave PAW DFT in our DFT code. rev-vdW-DF2 made the structures and vibrations, from starts that learned potentials proposed, and r²SCAN+rVV10, optB88-vdW and RPBE are single points on those structures. optB88-vdW is close kin to rev-vdW-DF2, so their agreement shows little. RPBE has no dispersion, so it binds large fragments too weakly, to the slab and to each other. A star marks what is adsorbed. Energies are electronic, with no zero-point energy unless they say so. PET-MAD ran with D3 dispersion. The slab is Mo100, with its lowest 50 atoms held, in a cell of 1.75 nm² by 25 Å, with a dipole correction. Its k-mesh is 2×2 shifted for structures and 3×3 for energies, which are extrapolated from a Gaussian smearing of 0.2 eV. Each energy had a search for lower electronic states. rev-vdW-DF2's also tested for a magnet, and the other methods have spin only where it found one. In a bond or a structure the slab's atoms are marked (s) and the layer's (l), and z is from the slab's highest atom under the layer alone. Atoms count as bonded within 1.22 times the sum of their covalent radii plus 0.1 Å, and hollows of different stacking aren't told apart. Wavenumbers are with the slab held still, so by the reduced mass the stretch of a bond to one of its atoms is too low, by up to about half where that atom is much the lighter. The layer is held still too, so the stretch of a heavy atom's bond to one of its light atoms can be several times too low. The layer's copies are spectators, and whatever the equation names is added to them. Every structure has that same count, which stay whole on the slab but are arranged anew, and its energy is taken against the layer alone, as its own search arranged it, which needn't be the lowest way. What is added can squeeze the spectators into the rest of a small cell, which can cost more than on a wide face at this coverage. Only a metal atom that is added, bare or in a complex, may bond to spectators, and not if one of its ligands is their like. Any other bond to one counts as another species, and so as another step. Whether such a layer would form, or last at a process's temperature, isn't tested here. Each reactant and product is at its lowest found, in a cell of its own with the whole layer. But Mo((CH3)3CN)2Cl2* was sought by landing the free molecule, so a lower form may lie behind a barrier. A path may pass through such a form, and the values still count from the given one.", "the_layer_alone_in_rev-vdW-DF2": {"copies_by_their_bonds": {"C to 1 Mo; C to 3 Mo; H to 1 Mo": 3, "C to 1 Mo; C to 3 Mo; H to 1 Mo (×2)": 2, "C to 1 Mo; C to 3 Mo; H to 1 Mo (×3)": 1}}, "search": "The learned potential PET-MAD began 18 scans and 40 guesses with the bonds half made, tried tops in 96 further arrangements of the spectators, and refined the lowest. A further search put DFT's top on the clean face among the spectators. DFT tried only the lowest few paths, and a lower one may exist. Moves between sites, of the spectators too, are taken to be faster than the step.", "known_errors": ["Against 15 barriers of small molecules on Ru, Rh, Ir and NiAl, derived from measurements (three are those of functionals that match molecular beams, one of them RPBE), the mean absolute error was 0.41 eV (46% of the mean size) in rev-vdW-DF2, 0.50 (55%) in r²SCAN+rVV10, 0.35 (39%) in optB88-vdW and 0.16 (18%) in RPBE. On average rev-vdW-DF2 put the 7 from the gas 0.56 eV (77%) too low, the 5 splittings on the surface 0.29 eV (31%) too low and the 3 recombinations 0.28 eV (22%) too high. In rev-vdW-DF2, 29 differences between them of over 0.2 eV (0.87 on average) were 58% off, and 86% had the right sign. So rev-vdW-DF2 missed our pass mark (0.2 eV and 25%, with differences under 50% off and 85% right in sign). RPBE met it. Trends between faces are barely tested. No measured case had a halogen, a precursor or a large ligand, or was on Mo or a silicide.", "In all 26 whole reactions that were checked against tabulated enthalpies (of metal halides, carbonyls and RuO₄), all four methods put the way from the gaseous precursor to the film too far uphill, by a mean 1.6 to 1.9 eV a molecule (47% to 57% of the mean size). Their spread doesn't show this error, and how it's shared among the steps is unknown.", "That check is of clean faces. Among spectators only two values were checked, water's binding among O on Ru and CO's barrier to burning among O on Rh (with 0.44 of a layer, against the measured 0.5), and the mean absolute error was 0.18 eV (20% of the mean size) in rev-vdW-DF2, 0.33 (37%) in r²SCAN+rVV10, 0.18 (21%) in optB88-vdW and 0.27 (30%) in RPBE. These are too few for a pass.", "A lower arrangement may exist. A fragment that is no step's reactant has seldom had such a start.", "Of 161 random states and tops on covered faces, a search twice as long from another seed found one lower by over 0.1 eV for 29 (18%), by 1.12 eV at most, and only a higher one for 25. It found one for 1 of the 2 that had none.", "In 14 random cases with no spin in the narrower cells, VASP's r²SCAN+rVV10 gave the saddles' heights over their two ends within 0.008 eV of this program's on average (1.0% of their mean size), and 0.04 eV at worst."], "outcome": "The top is a saddle that was converged on DFT's forces, with a negative curvature along its mode. DFT relaxations from its two sides gave the structures before and after it. Those could stop at 0.05 eV/Å, so either may be a shelf and no true minimum.", "top_above_the_reactants_eV": {"covered": {"rev-vdW-DF2": 0.72, "r²SCAN+rVV10": 0.65, "optB88-vdW": 0.79, "RPBE": 1.31, "range": "0.66 eV, 76% of their mean size (0.14 eV without RPBE)"}, "clean": {"rev-vdW-DF2": 0.43, "r²SCAN+rVV10": 0.47, "optB88-vdW": 0.45, "RPBE": 0.76}}, "top_above_the_free_molecule_eV": {"covered": {"rev-vdW-DF2": -3.27, "r²SCAN+rVV10": -3.86, "optB88-vdW": -3.47, "RPBE": 1.23, "range": "5.09 eV, 172% of their mean size (0.59 eV without RPBE)", "signs": "differ, but only by RPBE's"}, "clean": {"rev-vdW-DF2": -5.1, "r²SCAN+rVV10": -5.66, "optB88-vdW": -5.09, "RPBE": -1.57}}, "rise_of_the_top_from_the_clean_face_eV": {"rev-vdW-DF2": 1.83, "r²SCAN+rVV10": 1.8, "optB88-vdW": 1.62, "RPBE": 2.79, "range": "1.17 eV, 58% of their mean size (0.21 eV without RPBE)", "signs": "agree"}, "entrance": "PET-MAD pressed the molecule through the layer onto the slab and lifted it off in several ways, and DFT relaxed only the highest point of the lowest one or two, with the height of its centre held and springs that keep its bonds from stretching far, which can raise it. A point whose layer then moved by over 0.8 Å is passed over, so the easiest way in may be lower. It lay 4.0 Å from the slab, and at -0.46 eV against the free molecule in rev-vdW-DF2. So no clear barrier over the gas was seen, but the potential may hide one further in.", "rates": {"about": "By transition-state theory, at kT/h over the highest in free energy of the top and the two sides, with no tunnelling, diffusion or count of equivalent paths. Where two fragments meet, a constant is per site, and is to be multiplied by both coverages. The adsorbate's atoms vibrate harmonically on a rigid slab, with imaginary modes and those under 50 cm⁻¹ raised to that, which understates the entropy of what is loosely bound. They leave out the layer's own vibrations and the entropy of its arrangements. The products apart have no energy here, so no rise to them is counted.", "°C": [200, 300, 400], "forward": {"rev-vdW-DF2_zero_point_change_to_the_top_eV": -0.01, "rev-vdW-DF2_prefactor_over_the_top_at_300_°C_per_s": "8.3e+11", "log10_rate_constant_per_s": {"rev-vdW-DF2": [4.3, 5.7, 6.6], "r²SCAN+rVV10": [5.1, 6.3, 7.1], "optB88-vdW": [3.6, 5.0, 6.0], "RPBE": [-1.9, 0.5, 2.2], "range": [7.0, 5.8, 4.9], "range_without_RPBE": [1.5, 1.3, 1.1]}}, "from_the_gas": {"about": "Of an ideal gas that is trapped at every collision, and then either leaves or takes this step, on 15 sites a nm². It assumes a free way to where the path begins, which may be a ready hole in the layer, so the real chance may be orders of magnitude lower.", "collisions_per_site_and_s_at_10_Pa": [4600.0, 4200.0, 3900.0], "log10_chance_per_collision_if_the_way_in_is_free": {"rev-vdW-DF2": [0.0, 0.0, 0.0], "r²SCAN+rVV10": [0.0, 0.0, 0.0], "optB88-vdW": [0.0, 0.0, 0.0], "RPBE": [-22.5, -20.1, -18.5], "range": [22.5, 20.1, 18.5], "range_without_RPBE": [0.0, 0.0, 0.0]}}}, "in_rev-vdW-DF2": {"apart": {"Mo((CH3)3CN)2Cl2*": "Mo to 3 Mo; N to 1 Mo (×2); Cl to 2 Mo (×2)"}, "along_the_path": {"before": {"eV_against_the_top_on_the_structures_mesh": -0.19, "parting_Mo1–N15_Å": 2.26, "bonded": "Mo to 4 Mo; N to 3 Mo; N to 2 Mo; Cl to 1 Mo; Cl to 3 Mo"}, "top": {"eV_against_the_top_on_the_structures_mesh": 0.0, "parting_Mo1–N15_Å": 2.98, "bonded": "Mo to 4 Mo; N to 3 Mo; N to 2 Mo; Cl to 1 Mo; Cl to 3 Mo"}, "after": {"eV_against_the_top_on_the_structures_mesh": -0.64, "parting_Mo1–N15_Å": 3.88, "bonded": "Mo to 4 Mo; N to 3 Mo; H to 1 Mo; N to 2 Mo; Cl to 2 Mo"}}, "at_the_top": {"bonds_to_the_slab_Å": {"Mo1–Mo(s)": [2.32, 2.7, 2.88, 3.14], "N15–Mo(s)": [2.11, 2.15, 2.22], "N29–Mo(s)": [2.12, 2.26], "Cl30–Mo(s)": [2.63], "Cl31–Mo(s)": [2.69, 2.92, 2.92]}, "own_bonds_Å": {"C2–C6": 1.53, "C6–C7": 1.53, "C6–C11": 1.53, "C6–N15": 1.5, "C16–C20": 1.54, "C20–C21": 1.54, "C20–C25": 1.52, "Mo1–N29": 2.05, "C20–N29": 1.51, "Mo1–Cl30": 2.42, "Mo1–Cl31": 2.65}, "bader_charge_e": -2.36, "bader_charges_e": {"Mo1": 0.82, "C2": 0.0, "C6": 0.34, "C7": 0.01, "C11": 0.01, "N15": -1.21, "C16": 0.01, "C20": 0.33, "C21": -0.01, "C25": 0.0, "N29": -1.18, "Cl30": -0.62, "Cl31": -0.64}, "work_function_eV": {"the_layer_alone": 3.22, "with_it": 3.16}, "wavenumbers_cm-1": "45i 72 89 95 108 115 131 140 145 149 162 169 182 194 196 198 216 221 245 248 256 273 288 299 326 359 371 391 398 404 428 475 483 506 512 513 554 765 766 860 871 875 883 896 901 916 921 1000 1002 1003 1005 1134 1138 1178 1188 1204 1206 1320 1322 1324 1328 1352 1358 1382 1397 1400 1405 1416 1420 1422 1435 1442 1446 1455 1473 2784 2852 2861 2914 2927 2938 2944 2953 2958 2980 2985 2991 3011 3018 3022 3034 3064 3076", "to_the_nearest_spectators_Å": ["H4–H(l) 2.05", "H26–H(l) 2.12", "Cl31–H(l) 2.34"], "structure_Å": "Mo1 0.00 0.00 1.83; C2 -1.88 4.26 3.16; H3 -0.89 4.68 2.94; H4 -2.62 4.76 2.52; H5 -2.12 4.46 4.22; C6 -1.89 2.75 2.90; C7 -0.75 2.18 3.74; H8 -0.91 2.36 4.82; H9 -0.66 1.08 3.66; H10 0.21 2.64 3.45; C11 -3.26 2.22 3.37; H12 -3.40 1.18 3.06; H13 -4.06 2.81 2.89; H14 -3.36 2.31 4.46; N15 -1.70 2.42 1.45; C16 -1.92 -0.96 4.32; H17 -0.83 -1.02 4.42; H18 -2.35 -1.52 5.17; H19 -2.25 0.08 4.42; C20 -2.40 -1.61 3.01; C21 -2.04 -3.10 3.12; H22 -2.42 -3.66 2.24; H23 -0.95 -3.23 3.16; H24 -2.48 -3.53 4.04; C25 -3.92 -1.48 2.94; H26 -4.33 -2.06 2.08; H27 -4.40 -1.89 3.85; H28 -4.25 -0.44 2.81; N29 -1.78 -1.01 1.77; Cl30 1.32 -1.87 2.63; Cl31 2.20 1.41 2.21; Mo(s) 0.82 0.65 -0.24; Mo(s) 1.62 -1.98 0.01; Mo(s) -2.09 0.61 0.23; Mo(s) -1.08 -1.96 0.01; Mo(s) -0.27 3.11 0.00; Mo(s) -2.95 3.20 -0.06; Mo(s) 3.50 0.63 -0.01; Mo(s) 2.57 3.18 -0.08; H(l) -4.05 6.11 1.97; H(l) -4.79 -3.88 3.07; H(l) 4.34 0.45 2.24"}}, "doubts": ["Some of these results are doubtful; see the notes after them."], "notes_on_the_results": {"doubts": ["On PET-MAD 7 of 56 starts of Mo((CH3)3CN)2Cl2* broke up, so it may split where it reaches the slab, as most of those starts put it in a ready hole in the layer. Its state is only the lowest that stayed whole.", "In rev-vdW-DF2 1 of 5 starts of Mo((CH3)3CN)2Cl2* on the clean face didn't stay as they were. The lowest of those became Mo((CH3)3CN)2Cl* + Cl*, 0.01 eV below the given state, which may be short-lived.", "On PET-MAD 58 of 112 starts of Mo((CH3)3CN)2Cl2* on the clean face broke up, so it may split as it lands. Its state is only the lowest that stayed whole."]}, "run_times": ["a search for a fragment's layers with the learned potential PET-MAD (233 atoms): 8,988 s on 16 vCPUs (AMD EPYC).", "anneals by molecular dynamics, and relaxations with a learned potential, and not DFT (142 atoms): 58 s on one shared H100.", "relaxations with a learned potential, and not DFT (142 atoms): 1 s on one shared H100.", "rev-vdW-DF2 relaxation of a slab in our DFT code, 4 runs (142 atoms): 191 to 238 s each on 16 vCPUs (AMD EPYC).", "rev-vdW-DF2 single point on a slab in our DFT code, with a search for lower electronic states, 2 runs (142 atoms): 86 to 806 s each on 16 vCPUs (AMD EPYC, Intel Xeon).", "a search for a fragment's poses with the learned potential PET-MAD (131 atoms): 2,173 s on 16 vCPUs (AMD EPYC).", "a search for a step's saddles with the learned potential PET-MAD, 3 runs (131 to 173 atoms): 1,405 to 3,665 s each on 16 vCPUs (AMD EPYC, Intel Xeon).", "a search for a fragment's poses among spectators with the learned potential PET-MAD (173 atoms): 2,877 s on 16 vCPUs (Intel Xeon).", "rev-vdW-DF2 search for a saddle and its ends in our DFT code, with the learned potential PET-MAD choosing the steps, 3 runs (173 atoms): 762 to 2,271 s each on 16 vCPUs (AMD EPYC, Intel Xeon).", "r²SCAN+rVV10 single point on a slab in our DFT code, with a search for lower electronic states, 2 runs (142 to 173 atoms): 381 to 523 s each on 16 vCPUs (AMD EPYC, Intel Xeon).", "optB88-vdW single point on a slab in our DFT code, with a search for lower electronic states, 2 runs (142 to 173 atoms): 124 to 393 s each on 16 vCPUs (AMD EPYC, Intel Xeon).", "RPBE single point on a slab in our DFT code, with a search for lower electronic states, 2 runs (142 to 173 atoms): 85 to 122 s each on 16 vCPUs (AMD EPYC).", "a run of our DFT code that needed more memory (173 atoms): 309 s on 16 vCPUs (AMD EPYC).", "rev-vdW-DF2 single point on a slab in our DFT code, with a search for lower electronic states (173 atoms): 321 s on 32 vCPUs (AMD EPYC).", "rev-vdW-DF2 force constants of an adsorbate by finite differences in our DFT code, 6 runs (173 atoms): 1,239 to 2,111 s each on 16 vCPUs (AMD EPYC, Intel Xeon)."]}